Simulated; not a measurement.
{"formula": "SrYCuTe3", "space_group": "Cmcm", "property": "Seebeck coefficient against doping and temperature", "of": {"carriers": "holes"}, "method": {"name": "Boltzmann equation at a constant relaxation time, on HSE06's bands with spin–orbit coupling, as our own script fitted them to its levels and r²SCAN's", "program": "The DFT code and BoltzTraP2 26.3.1", "known_error": "In our tests on 16 doped crystals with gaps under 1 eV in r²SCAN, it missed 66 measured coefficients by 20 μV/K in the median, and nine in ten by under 70. Our checks add no k-points between the lines that a note describes, so a value can occasionally be off by several times what they show, above all where many bands cross near an edge, as in a supercell."}, "notes": ["Each mass is that of one parabolic band with as many holes and the same conductivity or Seebeck coefficient. Those are of the holes alone, and count the undoped crystal's own among them.", "The values without an axis are for grains of all orientations side by side.", "While one sign of carrier conducts, the coefficient depends on how the relaxation time changes with energy, and not on its length. The second set of values has scattering in proportion to the density of states, which in doped crystals missed measurements by more, nearly always falling short, and sometimes had the wrong sign.", "Doping only moves the Fermi level in the static crystal's bands, which is crude at 10²¹ per cm³. Phonon drag and polarons are left out, and whether the crystal can be so doped or so heated isn't calculated.", "The remaining notes are on the crystal's structure and ground state.", "r²SCAN+rVV10 puts Cu's and Ag's filled d levels too high, so such a compound's gap is typically 0.6 to 1.1 eV too narrow, and can close.", "With spin–orbit coupling a gap in r²SCAN+rVV10 is usually too narrow, so it needn't be nearer the real one than the gap without."], "caution": "Some of these results are doubtful; see the notes after them.", "values": {"net_doping_per_cm3": [1e+18, 1e+19, 1e+20, 1e+21], "seebeck_coefficient_microvolt_per_K": {"300 K": [375, 193, 86, 23], "600 K": [502, 310, 154, 45], "900 K": [559, 382, 204, 65]}, "seebeck_coefficient_with_scattering_by_density_of_states_microvolt_per_K": {"300 K": [308, 126, 31, 9], "600 K": [410, 219, 75, 17], "900 K": [464, 286, 119, 25]}, "seebeck_coefficient_by_axis_microvolt_per_K": {"a": {"300 K": [368, 186, 81, 30], "600 K": [495, 303, 151, 56], "900 K": [547, 381, 207, 79]}, "b": {"300 K": [398, 217, 104, 23], "600 K": [532, 339, 169, 44], "900 K": [577, 401, 215, 65]}, "c": {"300 K": [373, 190, 81, 16], "600 K": [496, 304, 148, 32], "900 K": [561, 374, 196, 49]}}, "conductivity_over_relaxation_time_1e18_per_ohm_m_s": {"300 K": [0.07, 0.66, 5.2, 37], "600 K": [0.057, 0.56, 5.0, 36], "900 K": [0.052, 0.5, 4.7, 34]}, "conductivity_over_relaxation_time_by_axis_1e18_per_ohm_m_s": {"a": {"300 K": [0.087, 0.81, 5.8, 45], "600 K": [0.067, 0.65, 5.5, 44], "900 K": [0.059, 0.57, 5.2, 43]}, "b": {"300 K": [0.03, 0.3, 3.2, 25], "600 K": [0.031, 0.31, 3.2, 25], "900 K": [0.032, 0.31, 3.1, 24]}, "c": {"300 K": [0.093, 0.87, 6.4, 42], "600 K": [0.073, 0.71, 6.1, 40], "900 K": [0.063, 0.62, 5.6, 37]}}, "undoped_seebeck_coefficient_microvolt_per_K": {"600 K": 11, "900 K": -15}, "undoped_seebeck_coefficient_with_scattering_by_density_of_states_microvolt_per_K": {"600 K": 107, "900 K": -22}, "undoped_seebeck_coefficient_by_axis_microvolt_per_K": {"a": {"600 K": -211, "900 K": -190}, "b": {"600 K": -81, "900 K": -40}, "c": {"600 K": 434, "900 K": 305}}, "undoped_conductivity_over_relaxation_time_1e18_per_ohm_m_s": {"600 K": 0.00026, "900 K": 0.011}, "undoped_conductivity_over_relaxation_time_by_axis_1e18_per_ohm_m_s": {"a": {"600 K": 0.00038, "900 K": 0.017}, "b": {"600 K": 0.00015, "900 K": 0.0072}, "c": {"600 K": 0.00023, "900 K": 0.0096}}, "undoped_carriers_of_each_sign_per_cm3": {"600 K": 2300000000000000.0, "900 K": 1.1e+17}, "fermi_level_below_the_valence_band_top_eV": {"300 K": [-0.05, 0.02, 0.15, 0.45], "600 K": [-0.16, -0.04, 0.12, 0.44], "900 K": [-0.31, -0.13, 0.08, 0.43]}, "conductivity_mass_in_electron_masses": {"300 K": [0.4, 0.43, 0.55, 0.75], "600 K": [0.49, 0.5, 0.57, 0.78], "900 K": [0.56, 0.57, 0.61, 0.82]}, "seebeck_mass_in_electron_masses": {"300 K": [0.4, 0.42, 0.65, 0.77], "600 K": [0.53, 0.55, 0.68, 0.75], "900 K": [0.64, 0.65, 0.72, 0.74]}, "highest_power_factor_over_relaxation_time_1e10_W_per_m_K2_s": {"300 K": 4.0, "600 K": 13, "900 K": 23}, "doping_at_that_power_factor_per_cm3": {"300 K": 2e+20, "600 K": 2e+20, "900 K": 3e+20}, "seebeck_coefficient_at_that_power_factor_microvolt_per_K": {"300 K": 68, "600 K": 108, "900 K": 137}, "with_a_coefficient_of_at_least_100_microvolt_per_K": {"highest_power_factor_over_relaxation_time_1e10_W_per_m_K2_s": {"300 K": 3.4}, "doping_at_that_power_factor_per_cm3": {"300 K": 6e+19}, "seebeck_coefficient_at_that_power_factor_microvolt_per_K": {"300 K": 101}}, "gap_of_these_bands_eV": 0.97}, "structure": {"cell": {"a": 4.326, "b": 14.418, "c": 11.304}, "sites": [["Sr", "4c", 0, 0.2458, 0.25], ["Y", "4a", 0, 0, 0], ["Cu", "4c", 0, 0.5297, 0.25], ["Te", "4c", 0, 0.9214, 0.25], ["Te", "8f", 0, 0.3587, 0.5659]], "relaxed_in": "r²SCAN+rVV10", "starting_structure": "a calculated one, made by putting other elements into a structure from the Materials Project or the Crystallography Open Database and relaxing it with the learned potential PET-OMat"}, "ground_state": {"method": "r²SCAN+rVV10", "program": "dft", "energy_above_hull_meV_per_atom": 0, "magnetic_order": "none"}, "notes_on_the_results": {"notes": ["The bands are r²SCAN's, corrected by a fit to HSE06's own levels at 36 k-points. Near the edges the fit misses a point that is left out of it by about 3 meV, on average.", "The bands have a gap of 0.97 eV, against a gap of 0.66 eV in r²SCAN with spin–orbit coupling. HSE06 was made self-consistent on a thin k-mesh, which can widen a narrow gap by about 0.05 eV.", "Within 0.3 eV of their top, the valence bands have maxima at Γ (one valley) and at Γ (one valley, 0.12 eV lower).", "The sums count the calculated bands' states within 1.2 eV of the band edges, with BoltzTraP2's limit on the Fermi function's argument (fd._FD_XMAX) set to 60. For the second set, our script finds the mean squared velocity at each energy in bins of 0.005 meV, on up to eight randomly shifted k-meshes.", "BoltzTraP2 interpolated the bands from 212 k-points that symmetry leaves distinct, and misses further points near the edges by about 1 meV. The crystal's lattice planes lie up to 11.3 Å apart, so each k-point near a band edge was put on a line of 12 across the zone, at right angles to those planes. As a check, the sums were repeated with lines of half as many, and with a Fourier series that is smoother from one line to the next, each time with other random shifts. That changes the given tables of Seebeck coefficients and conductivities by 5% or less, with a coefficient's size taken as at least 86 μV/K and at most 500.", "The undoped crystal's own electrons and holes change the coefficient by 10 μV/K or more up to 10¹⁸ per cm³ at 900 K, and the second set's often at heavier doping and lower temperature too. Those values hang on the gap, and on giving electrons and holes the same relaxation time.", "The undoped values hang on the gap, and the coefficient above all on the assumption that electrons and holes have the same relaxation time. At 600 K they hold only for a perfect crystal, since a real one's defects can outnumber so few carriers. At 300 K so few carriers cross the gap that they aren't given.", "The highest power factor is sought among the dopings of 10¹⁷ to 10²¹ per cm³ that give the coefficient the carriers' own sign, and leave the Fermi level within 0.5 eV of the gap. At 300 K its coefficient is under 100 μV/K in size, so the carriers' own conduction of heat would leave a poor thermoelectric."]}, "run_times": {"this_property": ["r²SCAN single point, 2 runs (12 atoms): 12 s (24 k-points) and 20 s (120 k-points) on 4 vCPUs (AMD EPYC).", "r²SCAN single point with band energies (12 atoms, 80 k-points, bands at 99 k-points): 16 s on 16 vCPUs (Intel Xeon).", "r²SCAN single point with band energies (12 atoms, 80 k-points, bands at 8 k-points): 24 s on 4 vCPUs (AMD EPYC).", "r²SCAN+SOC single point with band energies, 5 runs (12 atoms, 81 k-points): from 18 s (bands at 6 k-points) to 54 s (bands at 70 k-points) on 16 vCPUs, summing to 2.8 min.", "Gaussian-process model of a hybrid's correction to the bands, 3 runs: 1 s each on 4 vCPUs (Intel Xeon), summing to 3 s.", "HSE06+SOC single point with band energies, 3 runs (12 atoms, 12 k-points, light settings): from 68 s (bands at 9 k-points) to 89 s (bands at 12 k-points) on 32 vCPUs (AMD EPYC), summing to 3.9 min.", "r²SCAN+SOC single point with band energies, 2 runs (12 atoms, 81 k-points, bands at 56 k-points): 56 to 62 s each on 16 vCPUs (Intel Xeon).", "BoltzTraP2, band interpolation and Boltzmann transport, 3 runs (12 atoms, 6 bands): from 6 s (185 irreducible k-points) to 10 s (212 irreducible k-points) on 4 vCPUs (Intel Xeon), summing to 23 s.", "BoltzTraP2, band interpolation and search for valleys (12 atoms, 6 bands, 106 irreducible k-points): 4 s on 4 vCPUs (Intel Xeon).", "Together these used 3.5 vCPU-hours."]}}